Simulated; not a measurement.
{"formula": "Y3Cu3Sb4", "space_group": "I-43d", "property": "point defect", "of": {"defect": "interstitial Cu"}, "method": {"name": "r²SCAN supercell at one k-point, searched from several starting structures in PBEsol, corrected for its size, and set against HSE06's band edges", "program": "VASP 6.6.1, with our DFT code for the band edges and the permittivity, and pydefect 0.10.1 for the correction"}, "notes": ["Where Cu has a partly filled d or f shell, its levels are less sure, since r²SCAN misplaces such a shell.", "Only its likeliest places were calculated, so a lower one may have been missed. Only the nearest neighbours are listed, so longer bonds may be left out."], "caution": "Some of these results are doubtful; see the notes after them.", "structure": {"cell": {"a": 9.569}, "sites": [["Y", "12a", 0.375, 0, 0.25], ["Cu", "12b", 0.875, 0, 0.25], ["Sb", "16c", 0.0782, 0.0782, 0.0782]], "relaxed_in": "r²SCAN", "starting_structure": "a calculated one from the Materials Project"}, "values": {"host_band_gap_eV": 0.63, "stable_charges": [1, 0], "transition_levels": [{"charges": "+1/0", "above_valence_band_eV": 0.62, "below_conduction_band_eV": 0.01, "kind": "shallow donor"}], "formation_energy_with_fermi_level_at_valence_band_top_eV": {"+1": 0.92, "0": 1.54}, "formation_energy_with_fermi_level_in_mid_gap_eV": 1.24, "growth_for_these_energies": {"favours_the_defect": "most", "chemical_potentials_from_elements_at_0_K_eV": {"Cu": 0.0}, "in_equilibrium_with": ["the phases into which the crystal would decompose, in its place", "elemental Cu"]}}, "ground_state": {"method": "r²SCAN", "program": "our DFT code", "energy_above_hull_meV_per_atom": 8, "magnetic_order": "none"}, "notes_on_the_results": {"notes": ["Charges from +3 to −1 were calculated, in a supercell of 60 atoms whose images lie 9.6 Å apart. There, at one mean-value k-point, away from Γ, VASP relaxed nine defect structures with PBEsol, and then, with r²SCAN, the best at each charge that the defect held. A relaxation stops, often at its first step in the second functional, once it is predicted to gain under 4 meV more in the first or 8 meV in the second, and that gain is counted. One that runs out of steps may have up to 50 meV left. The size correction (after Kumagai and Oba) uses a static permittivity of 28, from our DFT code's perturbation theory with r²SCAN. That functional gives this crystal a direct gap of only 0.48 eV, so the permittivity is a rough one, from a coarse k-mesh that avoids the points of high symmetry.", "Aligned by the mean electrostatic potential, HSE06's valence-band top lies 0.18 eV below r²SCAN's, and its conduction-band bottom 0.02 eV above r²SCAN's, whose gap is 0.44 eV with the supercell's settings. These values leave out spin–orbit coupling, which narrows the ground state's gap by 0.09 eV. Unless it is said below, a deep level stays put while those edges move, so its depth changes by that edge's shift.", "The level (+1/0) is shallow: no deeper state of its electron was found by a search that began in PBEsol, and a hydrogen-like model with a calculated band mass of 0.29 free-electron masses binds it by under 0.01 eV.", "At a charge of +1, it has 2 Sb at 2.36 to 2.43 Å, 3 Y at 2.78 to 2.81 Å and 3 Cu at 2.78 to 2.82 Å.", "These energies put the crystal 8 meV per atom above its competing phases of other formulas, which is within the functional's error, so it is taken as level with them, which narrows the chemical potentials' range or fixes them.", "The remaining notes are on the crystal's structure and ground state.", "In r²SCAN, a gap as narrow as this crystal's is often half the real one, or less."], "on_the_method": {"known_error": "This sort of defect wasn't checked systematically, but donors' levels deeper than 0.1 eV were 0.4 eV from measured ones on average, and anion vacancies' 0.6 eV; formation energies were 0.5 eV off for Schottky and Frenkel pairs, nearly all in halides, and a like calculation of neutral oxygen vacancies was 0.8 eV off."}}, "run_times": {"this_property": ["Our DFT code, r²SCAN single point (20 atoms, 3×3×3 k-mesh): 8 s on 4 vCPUs (Intel Xeon 6975P-C).", "Our DFT code, HSE06 single point with band energies (20 atoms, 32 k-points, bands at 1 k-point): 2.5 min on 16 vCPUs (AMD EPYC).", "Our DFT code, r²SCAN single point with band energies (20 atoms, 4×4×4 k-mesh, bands at 4 k-points): 22 s on 4 vCPUs (AMD EPYC).", "Our DFT code, r²SCAN DFPT permittivity and Born charges with their ground state (20 atoms, 3×3×3 k-mesh): 4.9 min on 16 vCPUs (AMD EPYC).", "Our DFT code, r²SCAN DFPT Γ-point phonons with their ground state (20 atoms, 3×3×3 k-mesh): 21 min on 16 vCPUs (AMD EPYC).", "pydefect, finite-size charge corrections, 9 runs: 2 to 3 s each on 4 vCPUs, summing to 20 s.", "Its runs, timed or not, include those on the perfect crystal, and any on an element, but not those behind its hull of competing phases."]}}